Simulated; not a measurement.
{"formula": "HfCoGe2", "space_group": "P4/nmm", "property": "relaxed structure and formation energy", "method": {"name": "r²SCAN", "program": "dft", "known_error": "On magnetic metals in our tests, it missed measured formation enthalpies by 0.08 eV per atom and volumes by 2% on average. Its competing phases and elements may have used any of our builds. Put on one zero, their energies agreed within 0.13 meV per atom in nine of ten, but about one magnetic run in fifty ended in another state."}, "notes": ["A learned potential took the relaxation's first steps, and DFT finished it. No distortion of lower symmetry was looked for, except any that an order of spins or orbitals brings, so the crystal may be unstable against one.", "The values with spin–orbit coupling rest on a further run, with no atom moved and the spins started along c. All the others leave it out.", "The hull is built from a list of measured and predicted phases of these elements, in the same method. Most of those were relaxed by a learned potential and then loosely by DFT, which in a few left the potential's cell as it was.", "In our tests the cohesive energies of 22 transition metals missed by 0.4 eV per atom on average, and a compound carries its elements' errors in proportion.", "The states at the Fermi level are averaged over about 0.1 eV.", "A label such as Ge1 counts that element's sites, in the structure's order.", "The formation energy is relative to hcp Hf, ferromagnetic fcc Co (lower in r²SCAN than its usual form) and diamond Ge.", "Our list of phases has no other structure of this formula, so none was compared.", "r²SCAN puts the magnetic metals Cr, Fe and Co too low in energy beside many of their compounds, so one that has been made can seem unstable, most of all where that element is among its competing phases. In our tests, the formation energies of CoSb, Co₂P, Zr₂Co, HfCo₂, FeGe, FeSi and Cr₃Si lay about 0.1 to 0.2 eV per atom above measured ones, but those of Pt's alloys with Cr or Fe (CrPt₃, FePt, FePt₃ and Fe₃Pt) lay about as far below."], "caution": "Some of these results are doubtful; see the notes after them.", "values": {"formation_energy_eV_per_atom": -0.434, "energy_above_hull_meV_per_atom": 38, "cohesive_energy_eV_per_atom": 5.15, "band_gap_eV": 0.0, "states_at_fermi_level_per_eV_per_atom": 0.4, "unenhanced_sommerfeld_coefficient_mJ_per_K2_per_mol_of_atoms": 0.93, "density_g_per_cm3": 10.07, "volume_Å3_per_atom": 15.78, "magnetic_order": "antiferromagnetic", "kind_of_order_is_decided_in_this_method": true, "net_moment_μB_per_formula_unit": 0.0, "formation_energy_with_spin_orbit_eV_per_atom": -0.434, "band_gap_with_spin_orbit_eV": 0.0, "states_at_fermi_level_with_spin_orbit_per_eV_per_atom": 0.4, "dimensions_of_bonding": 3, "is_polar": false, "nearest_neighbours_Å": {"Co–Ge": 2.35, "Ge–Ge": 2.7, "Hf–Ge": 2.81}, "neighbours": {"Hf": "8 Ge (4 at 2.81 and 4 at 2.90 Å) and 4 Co at 2.87 Å [distorted cuboctahedron]", "Co": "4 Ge at 2.35 Å, 4 Co at 2.70 Å and 4 Hf at 2.87 Å [distorted cuboctahedron]", "Ge1": "4 Ge at 2.70 Å and 4 Hf at 2.90 Å", "Ge2": "4 Co at 2.35 Å and 4 Hf at 2.81 Å"}, "shortest_distances_of_other_pairs_Å": {"Hf–Hf": 3.82}, "lowest_mixture_of_other_formulas": [{"formula": "HfCoGe", "space_group": "Pnma", "share_of_atoms": 0.75, "formation_energy_eV_per_atom": -0.63, "structure_is_from": "the Materials Project"}, {"formula": "Ge", "share_of_atoms": 0.25}], "energy_above_that_mixture_meV_per_atom": 38}, "structure": {"origin_choice": 2, "cell": {"a": 3.821, "c": 8.645}, "sites": [["Hf", "2c", 0.25, 0.25, 0.2483], ["Co", "2a", 0.75, 0.25, 0], ["Ge", "2b", 0.75, 0.25, 0.5], ["Ge", "2c", 0.25, 0.25, 0.8423]], "relaxed_in": "r²SCAN", "before_relaxation": {"source": "a calculated one from the Alexandria database", "space_group": "P4/nmm", "origin_choice": 2, "cell": {"a": 3.819, "c": 8.73}, "sites": [["Hf", "2c", 0.25, 0.25, 0.249], ["Co", "2a", 0.75, 0.25, 0], ["Ge", "2b", 0.75, 0.25, 0.5], ["Ge", "2c", 0.25, 0.25, 0.8375]]}}, "notes_on_the_results": {"notes": ["The relaxed crystal is itself among the listed phases, one from Alexandria.", "DFT often gives a metal weak moments that the real one lacks, so this one's may not be real.", "In its magnetic order, a distortion strains the crystal by up to 0.5%, which is averaged out in the structure that is given."]}, "run_times": {"relaxation_and_ground_state": ["The learned potential PET-OMat, first guess at the structure, which DFT may not use (8 atoms): 10 s on 4 vCPUs (AMD EPYC).", "r²SCAN single point, 11 runs: from 5 s (8 atoms, 72 k-points, spin-polarised) to 37 s (16 atoms, 128 k-points, spin-polarised, light settings) on 4 vCPUs (AMD EPYC), summing to 2.5 min.", "r²SCAN single point, 10 runs (spin-polarised): from 11 s (16 atoms, 128 k-points, light settings) to 44 s (32 atoms, 98 k-points, light settings) on 16 vCPUs (AMD EPYC), summing to 4.2 min.", "r²SCAN relaxation (8 atoms, 294 k-points, 7 steps): 19 s on 4 vCPUs (AMD EPYC).", "r²SCAN relaxation, 9 runs: from 12 s (8 atoms, 784 k-points, 5 steps) to 62 s (16 atoms, 392 k-points, spin-polarised, 4 steps) on 16 vCPUs (AMD EPYC), summing to 5.2 min.", "r²SCAN single point with band energies (16 atoms, 392 k-points, bands at 180 k-points, spin-polarised): 52 s on 16 vCPUs (AMD EPYC).", "r²SCAN single point with density of states (16 atoms, 72 k-points, 576-point k-mesh for the density of states, spin-polarised): 32 s on 16 vCPUs (AMD EPYC).", "r²SCAN+SOC single point with density of states (16 atoms, 72 k-points, 576-point k-mesh for the density of states): 2.2 min on 16 vCPUs (AMD EPYC).", "Together these used 3.7 vCPU-hours."]}}